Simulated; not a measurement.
{"formula": "NaClF4", "space_group": "I-4m2", "property": "spin–orbit splittings at the band edges", "method": {"name": "r²SCAN with spin–orbit coupling", "program": "dft", "known_error": "In our tests on 11 semiconductors with no atom heavier than tellurium, r²SCAN's split-off energies were typically 5% under the measured ones (in Carrier and Wei, arXiv:cond-mat/0403409), while its gaps are usually too narrow, and its spin splittings have had only one test against measurement (Sakano et al., arXiv:1205.3005)."}, "notes": ["The bands, and so the gap, were made self-consistent with spin–orbit coupling, with no atom moved.", "Coordinates of k are in the reciprocal axes of the conventional cell.", "The remaining notes are on the crystal's structure and ground state.", "The gap of a halide in r²SCAN is typically 25 to 35% too narrow, by our tests."], "caution": "The crystal's structure or ground state is in some doubt; see the notes after the results.", "structure": {"cell": {"a": 5.604, "c": 5.701}, "sites": [["Na", "2a", 0, 0, 0], ["Cl", "2c", 0, 0.5, 0.25], ["F", "8h", 0.229, 0.729, 0.25]], "relaxed_in": "r²SCAN", "starting_structure": "a calculated one from the Alexandria database"}, "values": {"r²SCAN_gap_without_the_coupling_eV": 4.08, "r²SCAN_gap_with_the_coupling_eV": 4.08, "valence_top_at": "zone-boundary point k = (0.5, 0.5, 0)", "conduction_bottom_at": "near k = (0.58, 0, 0)", "valence_spin_splitting_meV": 0, "valence_spin_splitting_coefficient_α_eV_Å": "under 0.05", "conduction_spin_splitting_meV": 0}, "ground_state": {"method": "r²SCAN", "program": "dft", "energy_above_hull_meV_per_atom": 45, "magnetic_order": "none"}, "notes_on_the_results": {"notes": ["Without the coupling, neither edge is a threefold level that lies clear of the other bands, so no split-off energy is given.", "Spins at the valence edge: the band's two branches lie within 1 meV of each other. Near the zone-boundary point k = (0.5, 0.5, 0) they have no splitting that is linear in k, or one with a coefficient under 0.05 eV Å.", "Spins at the conduction edge: the band's two branches lie within 1 meV of each other. The edge is a valley away from the k-points at which time reversal makes them meet, so it has no linear coefficient.", "The remaining notes are on the crystal's structure and ground state.", "The crystal lies 45 meV per atom above another structure of this formula, one built by analogy with a form of NaBrF₄, in space group I4/mcm."]}, "run_times": {"this_property": ["r²SCAN+SOC single point with band energies (6 atoms, 5×5×5 k-mesh, with a search for the band edges over many further k-points): 8 s on 16 vCPUs (Intel Xeon)."]}}